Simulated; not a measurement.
{"formula": "Zr4Rh7Ga6", "space_group": "Im-3m", "property": "orbital make-up of the electronic states", "method": {"name": "r²SCAN, with Löwdin's projections of the states", "program": "our DFT code", "known_error": "In our tests on 61 crystals, our DFT code and VASP agreed within 0.05 eV on a centre and 1 point on a share nine times in ten, but another choice of orbitals often changes a share by 10 to 60% of itself, and typically moves a centre by 0.1 eV, or by 0.3 for an early metal's d and 0.7 for a metal's p."}, "notes": ["Our DFT code projects the states on free atoms' orbitals, made orthogonal by Löwdin's method, and our own script averages over energy, so counts and shares are approximate.", "A shell's centre is the mean energy of the middle 80% of its filled states, over all its element's atoms, and its marks are the means around their 10% and 90% points. Its count includes its share of the bonds, so a formally empty shell has one too.", "Energies are from the Fermi level, and states are counted down to −12 eV, or −17 for Zr 4d, Ga 4s and Ga 4p. A shell may have gaps between its marks, so its centre is a mean and needn't be a level. Weight in a distant band can pull a mark far out, and the centre too.", "Densities of states are of both spins, and are converged to about 5%, except beside narrow peaks and in dips. Those at the Fermi level are averaged over about 0.1 eV, so beside a steep edge they take in its tail.", "The rest of the states lies in shells that aren't named, such as most elements' outer s, or in no orbital, as between the atoms. Most metals' empty p shells aren't projected on, so their neighbours' counts and shares take in part of that weight."], "values": {"filled_shells": {"Zr 4d": {"electrons_per_atom": 2.8, "centre_eV": -2.65, "lower_mark_eV": -5.8, "upper_mark_eV": -0.4}, "Rh 4d": {"electrons_per_atom": 8.3, "centre_eV": -2.73, "lower_mark_eV": -4.6, "upper_mark_eV": -1.0}, "Ga 4s": {"electrons_per_atom": 1.1, "centre_eV": -6.94, "lower_mark_eV": -8.6, "upper_mark_eV": -2.4}, "Ga 4p": {"electrons_per_atom": 2.3, "centre_eV": -2.98, "lower_mark_eV": -5.9, "upper_mark_eV": -0.5}}, "states_at_the_fermi_level_per_eV_per_atom": 0.85, "mean_states_per_eV_per_atom_in_ranges_from_the_fermi_level": {"−1.5 to 0 eV": 0.76, "−0.3 to 0 eV": 0.68, "0 to 0.3 eV": 0.77, "0 to 1.5 eV": 0.57}, "shares_at_the_fermi_level_percent": {"Rh 4d": 37, "Zr 4d": 33, "Ga 4p": 20, "Ga 4s": 1, "the rest": 9}, "states_at_the_fermi_level_per_eV_per_atom_of_its_element": {"Zr 4d": 1.2, "Rh 4d": 0.76, "Ga 4s": 0.031, "Ga 4p": 0.49}}, "structure": {"cell": {"a": 8.161}, "sites": [["Zr", "8c", 0.25, 0.25, 0.25], ["Rh", "2a", 0, 0, 0], ["Rh", "12d", 0.25, 0, 0.5], ["Ga", "12e", 0.3121, 0, 0]], "relaxed_in": "r²SCAN", "starting_structure": "a calculated one from the Alexandria database"}, "ground_state": {"method": "r²SCAN", "program": "our DFT code", "energy_above_hull_meV_per_atom": 60, "magnetic_order": "none"}, "notes_on_the_results": {"notes": ["Within 1.5 eV of the Fermi level the density of states, per eV and atom and averaged over about 0.1 eV, is highest (1.45) at the upper end of that range. Within 1.5 eV of the Fermi level it is lowest (0.024) at +0.60 eV."]}, "run_times": {"this_property": ["Our DFT code, r²SCAN single point with density of states (17 atoms, 6×6×6 k-mesh, 12×12×12 k-mesh for the density of states): 11 s on 16 vCPUs (AMD EPYC)."]}}